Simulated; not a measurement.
{"formula": "ZnNiFeF6", "space_group": "P4_2nm", "property": "Bader charges", "method": {"name": "r²SCAN+U (U = 2.4 eV on Ni and 2.5 eV on Fe), with Bader's analysis of the density", "program": "our DFT code", "known_error": "In our tests on over 100 crystals, our DFT code's and VASP's mean charges of an element differed by 0.01 e in the median, and by about 0.3 e at most, in perchlorates, where our DFT code's match a calculation with all the electrons."}, "notes": ["A Bader charge is not an oxidation state: in a salt it's usually smaller, and in an alloy it also counts how the atoms share the space.", "Our own script averages the atoms' charges, and gives any maximum of the density on a bond between two like atoms of a non-metal or metalloid to those atoms.", "The remaining notes are on the crystal's structure and ground state.", "In our tests on five chlorides and bromides, the gap in r²SCAN with a U was up to 1.5 eV too narrow. We have tested no fluoride, whose gap may be several eV too narrow.", "r²SCAN+U can choose the wrong magnetic order, or give one to a crystal that really has none."], "caution": "The crystal's structure or ground state is in some doubt; see the notes after the results.", "structure": {"cell": {"a": 4.691, "c": 9.511}, "sites": [["Zn", "2a", 0, 0, 0], ["Ni", "2a", 0, 0, 0.3345], ["Fe", "2a", 0, 0, 0.6676], ["F", "4c", 0.1947, 0.1947, 0.1688], ["F", "4c", 0.1981, 0.1981, 0.4953], ["F", "4c", 0.2002, 0.2002, 0.8382]], "relaxed_in": "r²SCAN+U (U = 2.4 eV on Ni and 2.5 eV on Fe)", "starting_structure": "a calculated one from the Alexandria database"}, "values": {"mean_charges_e": {"Zn": 1.53, "Ni": 1.51, "Fe": 1.61, "F": -0.78}, "mean_basin_volumes_Å3": {"Zn": 8.6, "Ni": 8.9, "Fe": 9.7, "F": 12.9}}, "ground_state": {"method": "r²SCAN+U", "program": "our DFT code", "energy_above_hull_meV_per_atom": 4, "magnetic_order": "ferrimagnetic", "kind_of_order_is_decided_in_this_method": false}, "notes_on_the_results": {"notes": ["The remaining notes are on the crystal's structure and ground state.", "The magnetic order is undecided, since the lowest states are too close to rank with confidence.", "The gap depends on the order: in r²SCAN+U and on the same k-points, another state, with opposed spins and no net moment, has a gap that is 0.14 eV wider."]}, "run_times": {"this_property": ["Our DFT code, r²SCAN+U single point with Bader charges (18 atoms, 192 k-points, spin-polarised): 2.2 min on 4 vCPUs (AMD EPYC)."]}}